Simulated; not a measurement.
{"film": "amorphous In–Ga oxide (In:Ga = 1:1)", "defect": "one added H", "method": "Plane-wave PAW DFT in VASP 6.6.1, with the potentials In_d, Ga_d_GW, Zn, O and H, at 450 eV, in a periodic amorphous cell of about 72 metal atoms, made self-consistent at the one k-point (¼, ¼, ¼). Each run begins with a rough one in PBEsol, which in a charged cell gives a BRMIX warning, as it starts from neutral atoms. Every run is a single point at a structure that r²SCAN relaxed in our DFT code, in a cell that a learned potential had quenched. A defect's structure is a minimum from a search about one site. It needn't be the lowest there, nor its charge the stable one. The cell has one defect for about 100 O, and a uniform background cancels any charge. Its O are matched to the perfect film's by the least movement, which also names any vacant site, and a distance from the defect is from the nearest of that site and its H. r²SCAN and LAK are meta-GGAs, and HSE06 is a screened hybrid. A shift is a core electron's binding energy, as XPS sees it, less its element's mean in the perfect cell. An initial-state shift has no hole, and is that of the depth of r²SCAN's 1s level, for the metals too. A shift with the hole comes from the cost in total energy of taking an electron from one atom's O 1s, In 3d, Ga 2p or Zn 2p shell and out of the cell, while the valence electrons relax, without spin, and the atoms and the other core electrons are held. That cost less the 1s level's depth is set against its mean over eight O, or two atoms of that metal, drawn at random from the perfect cell, and the difference is added to the initial-state shift. A defect's cell is aligned with the perfect one on the levels of the half of the atoms that lie furthest from the defect. The atoms described are any hydroxyl's O, the nearest metal to any H on metal and, where electrons are trapped, the nearby metal or pair of metals whose spheres gain most s electrons in r²SCAN. Beside an H, those must also match the metals that hold the electrons in our DFT code. If that leaves no O or no metal, the most changed one is added, which is that within 4 Å whose 1s level the defect moves most, up or down. In, Ga and Zn count as bonded to O within 2.65, 2.35 and 2.5 Å, and to H within 2.45, 2.2 and 2.25, and H to O within 1.3.", "film's_making": "The film is modelled by 8 cubic, periodic and stoichiometric cells of 180 atoms, with no surface and no hydrogen of their own. A learned potential cooled each from a melt, at 10 K/ps from 1,900 to 700 K, at no pressure. r²SCAN relaxed the cells to zero pressure, though a cube keeps a shear stress of about 1 GPa, and aged them: it put a vacancy (neutral, and +2) or a proton at each O, or a hydride beside each metal atom, relaxed, undid that and relaxed again, and kept any form that was over 0.04 eV lower with no O–O or metal–metal bond. A wider search can still find lower ones. A sputtered or ALD film isn't made so, and its structure may differ.", "known_errors": "An initial-state shift can have the wrong sign beside a defect: in our first 450 or so defects, r²SCAN's hole added 0.4 to 1.0 eV at a hydroxyl, and took 0.3 to 1.0 eV from a metal with trapped electrons, 0.2 ± 0.1 from a hydride's metal and 0.1 ± 0.2 from an O beside a vacancy. Beside a charged defect that was alone, with no free carriers, the shifts would be roughly 0.2 eV higher for each positive charge and lower for each negative one, which can be 100% of them, and that isn't added. The few drawn atoms leave the zero of the shifts with a hole unsure by about 0.04 eV, or 8% of a shift of 0.5 eV. In five defects' cells, a cutoff of 600 eV or four k-points moved r²SCAN's shifts by at most 0.01 eV, or 2% of their mean size. Between gases, such shifts were within about 5% of those of PySCF with all electrons, though each metal had only two or three gases. No larger cell was tried, and no second code has repeated a film.", "lab_check": "Against hydroxyls' measured O 1s shifts in eight crystalline hydroxides and oxyhydroxides, r²SCAN's were 14% (0.16 eV) off on average, mostly too small, which passes our bar of 25%. LAK's and HSE06's were 12% off. In amorphous InGaZnO₄, ZnGa₂O₄ and ZnAl₂O₄, seven separations of O 1s from a metal's line, less the same in that metal's own oxide, were 92% (0.23 eV) off in r²SCAN, which misses that bar, though the sources themselves scatter by 0.1 to 0.3 eV. The shifts of metal–metal bonds in GaSe and InSe had the right sign and were 33% too small, but are too few for a test. No shift at a vacancy or a hydride was checked.", "series": "XPS shifts: added H atoms in amorphous In–Ga oxide (In:Ga = 1:1)", "cell": {"name": "cell 7, site 74", "atoms_with_no_defect": "In36 Ga36 O108", "side_Å": 13.26, "film's_density_g/cm³": 6.02}, "charge": "−1", "hydrogen_is": "H on metal", "atoms_within_4_Å_of_the_defect_or_described_below,_by_their_numbers_in_this_cell,_xyz_in_Å": "H 180: 0.00 0.00 0.00; Ga 36: -0.26 0.76 -1.41; In 11: 0.78 -1.39 1.27; O 88: -0.71 -0.30 2.28; O 165: -2.17 0.76 -0.73; O 124: 1.64 1.14 -1.46; O 141: 1.40 -2.02 -0.82; Ga 43: 2.44 -0.43 -0.95; In 13: -2.47 -0.52 0.93; O 122: 2.60 -0.29 0.90; O 89: -0.22 -0.51 -2.72; O 79: -1.07 -2.51 0.92; O 75: -0.91 2.72 1.38; Ga 58: -1.18 1.44 2.67; Ga 70: 0.20 -2.35 -2.32; O 175: -0.76 2.41 -2.22; In 6: -2.22 2.96 -0.16; O 102: -1.57 -2.86 -1.96; O 97: 1.75 3.28 0.93; O 120: -2.95 1.13 2.20; In 31: 2.80 2.68 -0.70", "about_this_form": ["This form came from a search for H on metal, which usually isn't the lowest at this charge: in r²SCAN a hydroxyl beside a metal–metal bond is often lower."], "atoms": [{"line": "O 1s of atom 124", "is": "the most changed O within 4 Å", "neighbours_(and_how_many_O_each_metal_has)": "Ga at 1.83 Å (4 O), Ga at 1.94 Å (4 O), In at 2.08 Å (5 O)", "from_the_defect_Å": 2.47, "in_the_perfect_film": "Ga at 1.84 Å (4 O), Ga at 1.84 Å (4 O), In at 2.11 Å (5 O)", "moved_from_there_Å": 0.36, "initial-state_shift_in_r²SCAN_eV": -0.18, "of_which_the_change_from_the_perfect_film_eV": -0.55, "shift_with_the_hole_eV": {"r²SCAN": -0.08, "LAK": -0.09, "HSE06": -0.08}}, {"line": "Ga 2p of atom 36", "is": "the nearest metal to an H on metal", "neighbours": "O at 1.82, 1.91, 1.94 and 2.03 Å; H at 1.62 Å; nearest metal Ga at 2.99 Å", "from_the_defect_Å": 1.62, "in_the_perfect_film": "O at 1.79, 1.84, 1.84 and 1.86 Å; nearest metal Ga at 3.07 Å", "moved_from_there_Å": 0.26, "initial-state_shift_in_r²SCAN_eV": -0.17, "of_which_the_change_from_the_perfect_film_eV": -0.17, "shift_with_the_hole_eV": {"r²SCAN": -0.34, "LAK": -0.36, "HSE06": -0.35}}], "other_atoms_within_4_Å": {"columns": "the atom (and its neighbours), its distance from the defect in Å, its initial-state shift in r²SCAN, and the change in that from the perfect film, in eV", "rows": ["In 11 (5 O and 1 H, was 5 O) 2.04 -0.06 0.06", "O 88 (In2Ga) 2.41 -0.38 -0.21", "O 165 (In3Ga) 2.42 0.16 -0.22", "O 141 (In2Ga2, was InGa2) 2.59 0.20 0.19", "Ga 43 (4 O) 2.66 -0.04 -0.03", "In 13 (6 O) 2.69 0.29 0.09", "O 122 (InGa2) 2.77 0.13 -0.03", "O 89 (InGa2) 2.78 -0.35 -0.15", "O 79 (In2Ga2) 2.88 0.64 -0.02", "O 75 (In2Ga) 3.19 -0.13 0.14", "Ga 58 (4 O) 3.25 -0.35 -0.06", "Ga 70 (5 O) 3.31 -0.23 0.00", "O 175 (In2Ga2, was InGa2) 3.36 0.52 0.12", "In 6 (6 O) 3.71 0.12 -0.09", "O 102 (In2Ga2) 3.81 0.07 -0.11", "O 97 (In3) 3.83 -0.61 0.16", "O 120 (In2Ga, was In3Ga) 3.85 -0.51 -0.14", "In 31 (5 O) 3.94 -0.07 -0.13"]}, "initial-state_shifts_in_r²SCAN_of_the_cell's_108_O": {"mean_change_from_the_perfect_film_of_the_12_within_4_Å_eV": -0.07, "greatest_eV": {"here": 1.07, "at_the_same_sites_in_the_perfect_film": 1.08}, "number_over_+0.8_eV": {"here": 2, "at_the_same_sites_in_the_perfect_film": 2}}, "rough_addition_to_the_shifts_beside_the_defect_if_it_were_alone,_with_no_background_or_free_carriers,_as_a_point_charge_in_the_film's_calculated_static_permittivity_eV": -0.2, "mean_seconds_for_one_hole_on_16_vCPUs,_with_the_last_two_starting_from_r²SCAN's_orbitals": {"the start in PBEsol": 336, "r²SCAN": 526, "LAK": 1024, "HSE06": 3430}, "run_times": ["r²SCAN ground state, with core levels and field gradients, in VASP, 2 runs (180 to 181 atoms): 462 to 663 s each on 16 vCPUs (AMD EPYC, Intel Xeon).", "single points with a core hole in r²SCAN, then LAK, then HSE06, in VASP, 2 runs (181 atoms): 4,677 to 5,956 s each on 16 vCPUs (AMD EPYC).", "LAK ground state, with core levels and field gradients, in VASP (181 atoms): 707 s on 16 vCPUs (Intel Xeon).", "HSE06 ground state, with core levels and field gradients, in VASP (181 atoms): 3,549 s on 16 vCPUs (AMD EPYC)."]}